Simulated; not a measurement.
{"property": "migration barrier, by several methods", "host": "ZnSe", "host_structure": "zinc-blende", "defect": "interstitial Cl", "charge": -1, "unpaired_electrons": 0, "definition": "The highest point of the lowest path that was found on which the guest can travel without end in at least one direction, counted from the defect's lowest form (a form is a relaxed local minimum), at a fixed charge and spin. As for diffusion in equilibrium, the path needn't pass through that form, though a guest that starts there has to get out of it first. The guest may take a host atom's site while that atom stays beside it (within 3.3 Å for the lowest form, unless the path has a lower one, and about 4.7 Å on the way, or 0.3 Å more in the larger cell). It leaves out the energy to form the defect, and any trapping at others. That path is r²SCAN's, for travel in all three dimensions. A rough first look in r²SCAN tried the charges +1 and −1. This one was taken as the lowest of those over part of the gap. It needn't be the stable one at a given Fermi level.", "in_every_method": "The structures are r²SCAN's, in fixed supercells on the host's r²SCAN lattice, and the other methods' values are at those. A method shares the doubts of those that it builds on. There is no zero-point, thermal or spin–orbit term, and the two functionals have no added dispersion term. The values are for supercells with no spin polarisation, and a state with opposite moments on two parts of the defect can be lower. A charged cell has a uniform background, and no correction, which would nearly cancel in a barrier.", "check_against_measurements": "Only the two functionals were set against measurements of anything like this defect. The search can miss a lower form or path, which no later method would mend, and a measured barrier can include trapping or be along a harder direction.", "methods": [{"method": "r²SCAN", "program": "dft", "how": "Plane-wave PAW DFT, on the host's r²SCAN lattice, with the supercell fixed and all atoms free. Forms were relaxed from many starts and joined by climbing-image elastic bands, in r²SCAN at 420 eV, in 64 sites with 2×2×2 k-points. The search then went on from its low forms and hops in 128 sites with one mean-value k-point. In all it took 61 relaxations and 23 bands in r²SCAN. r²SCAN's barrier is from single points on the deciding structures, at 520 eV with 2×2×2 k-points. Those runs were made earlier, and aren't among the times below.", "known_error": "It missed 10 loosely measured barriers of interstitials, most in nitrides, by 0.43 eV on average (at worst 1.15 too low).", "barrier_eV": 0.9}, {"method": "HSE06", "program": "dft", "how": "r²SCAN's value, plus the change from r²SCAN to HSE06 in self-consistent single points, in 64 sites at 520 eV with 2×2×2 k-points.", "known_error": "With its own structures it did about as well as r²SCAN on those.", "barrier_eV": 0.86}, {"method": "RPA+ on r²SCAN's orbitals", "program": "dft", "how": "r²SCAN's value, plus the change from r²SCAN to exact exchange with random-phase correlation and a local short-range correction, evaluated once on r²SCAN's orbitals. That is for the whole cell of 64 sites at 500 eV, without the cores' correlation, at the one k-point (½, ½, 0).", "known_error": "It wasn't checked on this sort of defect, and was no nearer than r²SCAN to other guests' measured barriers. Another k-point moved its change by up to 0.24 eV in a test with a small gap, and by 0.03 or less in four others.", "barrier_eV": 0.87, "each_run_with_its_scf": ["29.6 minutes on 32 vCPUs, with 25 GiB", "36.8 minutes on 32 vCPUs, with 25 GiB"]}, {"method": "RPA+ on HSE06's orbitals", "program": "dft", "how": "HSE06's value, plus the change from HSE06 to exact exchange with random-phase correlation and a local short-range correction, evaluated once on HSE06's orbitals. That is for the whole cell of 64 sites at 500 eV, without the cores' correlation, at the one k-point (½, ½, 0).", "known_error": "It wasn't checked on this sort of defect, and was no nearer than r²SCAN to other guests' measured barriers. Other k-points moved its change by up to 0.05 eV in five hops in Si and Ge.", "barrier_eV": 0.88, "each_run_with_its_scf": ["43.1 minutes on 32 vCPUs, with 33 GiB", "42.0 minutes on 32 vCPUs, with 33 GiB"]}, {"method": "CCSD(T) embedded in RPA+", "program": "dft", "how": "The value in RPA+ on HSE06's orbitals, plus the change when coupled cluster with singles, doubles and perturbative triples replaces it for a region around the defect, in the same cell and at the same k-point. It keeps about 8 to 11 virtual natural orbitals for each occupied one, with an MP2 correction for more. The rest of the crystal stays in RPA+.", "known_error": "It wasn't checked on this sort of defect, and was no nearer than r²SCAN to other guests' measured barriers. A larger region or more virtual orbitals moved it by up to 0.03 eV in five simple closed-shell hops.", "why_null": "It wasn't run, since a region of whole shells, with all the nearest neighbours of the atoms that change, would have over about 48 occupied orbitals, the limit that was set for these machines' memory.", "barrier_eV": null}], "structures": {"about": "r²SCAN's places in the smaller cell, in Å, of the atoms near the change, at the minimum and then at the saddle, where like atoms are paired by nearness. The saddle needn't lie beside the minimum, so the arrows needn't show a single hop, and an atom's periodic image may be nearer to the guest than the place that is shown.", "unit_cell_ang": [[5.666, 0.0, 0.0], [0.0, 5.666, 0.0], [0.0, 0.0, 5.666]], "supercell_ang": [[0.0, -11.332, 0.0], [-11.332, 0.0, 0.0], [0.0, 0.0, -11.332]], "atoms": ["Cl 0.00 0.00 0.00 → 0.95 -1.87 0.00", "Zn 1.40 -1.39 -1.40 → 1.88 -0.94 -1.74", "Se 0.00 -3.05 0.00 → -0.98 -3.82 0.82", "Zn -1.44 -4.31 -1.43 → -1.56 -4.38 -1.40", "Zn -1.40 -1.40 1.39 → -1.41 -1.55 1.43", "Zn 1.43 -4.31 1.44 → 1.28 -4.26 1.46", "Se 0.00 0.01 -3.05 → 0.02 0.07 -2.90", "Se 2.83 -2.83 -2.83 → 2.90 -2.80 -2.91", "Zn -1.40 1.41 -1.40 → -1.39 1.41 -1.39", "Zn 1.40 1.40 1.40 → 1.44 1.41 1.36", "Se 3.05 0.01 0.00 → 3.13 0.30 -0.05", "Se 0.00 0.00 3.05 → 0.00 -0.01 2.79", "Se -3.05 0.01 0.00 → -2.79 -0.03 0.02", "Se 0.00 3.05 0.00 → 0.00 2.86 0.00", "Se -2.88 -5.66 0.00 → -3.06 -5.88 -0.07", "Se -2.84 -2.83 2.84 → -3.00 -2.82 3.00", "Se 0.00 -5.66 2.88 → 0.00 -5.84 3.02"]}, "run_times": ["r²SCAN single point, in the DFT code, 2 runs (65 atoms): 32 to 34 s each on 16 vCPUs (AMD EPYC, Intel Xeon).", "HSE06 single point, in the DFT code, 2 runs (65 atoms): 171 to 183 s each on 16 vCPUs (AMD EPYC).", "RPA+ single point on r²SCAN's orbitals, in the DFT code, 2 runs (65 atoms): 1,781 to 2,209 s each on 32 vCPUs (AMD EPYC).", "RPA+ single point on HSE06's orbitals, in the DFT code, 2 runs (65 atoms): 2,523 to 2,588 s each on 32 vCPUs (AMD EPYC)."]}